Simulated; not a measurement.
{"property": "core-level binding energies and their shifts (XPS)", "surface": "bare AlN(10-10)", "species": "SiH2I2 (diiodosilane), adsorbed whole. Its Si is bonded to 1 N of the surface; 1 of its I is bonded to 1 Al of the surface; 1 of its H is bonded to 1 Al of the surface.", "structure_from": "r²SCAN+rVV10 in our DFT code relaxed it, after a search with a learned potential. It's the lowest structure found in which the adsorbate stays whole, but the search also met a lower product of a reaction. In that functional it lies at -3.29 eV from the clean slab and the free adsorbate.", "series": ["Core levels after adsorption of the disubstituted silanes, SiH2X2, on bare AlN(10-10), changing the group X", "Core levels after adsorption of SiH2I2 on the bare nonpolar faces of hexagonal semiconductors, changing the compound"], "slab": "The slab was cut from the bulk crystal, with 4 bilayers and a bare, relaxed back. The lowest 2 are held. Here its cell has 48 Al, 48 N, Si, 2 H and 2 I in all, on 0.93 nm², which makes 1.08 of the added species per nm².", "definition": "A binding energy is the energy that takes one electron out of that atom's core shell, with the other electrons relaxed and the nuclei held, as in the main line of an X-ray photoelectron spectrum (XPS). It counts from the clean face's vacuum level, with the substrate's own lines held where they are on the clean face, as spectra are aligned in practice. A measured spectrum counts from the sample's Fermi level, and so lies several eV lower, so it's the distances between the lines here, the substrate's included, that compare with one. A shift is this line less the other, so that a positive one is a higher binding energy. Its initial-state part is the change in the depth of the shell's Kohn–Sham level without a hole, and its final-state part is the rest, which is negative where the hole is better screened. Satellites, multiplets and vibrations are left out.", "method": "Plane-wave PAW DFT in VASP 6.6.1, in r²SCAN, HSE06 and PBEsol, all on that one structure, with a cutoff of 450 eV, real-space projectors, Gaussian smearing of 0.05 eV, the Γ point, and the Coulomb kernel cut off across the vacuum. The PAW files are Al_GW, N_GW, Si_GW, H and I. Each energy is the difference of two self-consistent total energies, with and without the hole (ΔSCF). The hole is spherical and has no spin, and the rest of the core is frozen. The runs have no spin. The electron leaves the slab. Our own classical correction turns the thin slab, with a hole in every cell, into a thick solid with one hole. It treats the hole as a charge in a layered dielectric (after Komsa and Pasquarello, Phys. Rev. Lett. 110, 095505, 2013), whose permittivity is the slab's own answer to a field in r²SCAN. With a hole the bands' fillings are held, with few or no empty bands, so VASP's warnings of too few bands and of their order are expected. The energy is minimised until a step gains under 3 meV, or for at most 16 steps (twice, if those still gain over 30), in PBEsol from the ground state's orbitals, and then in each other functional from the last one's. That aims at the state which grows out of the ground state, though where the hole pulls an empty level down, electrons can drift into it. Charges are Bader's, from critic2, and count the hole's own. They're only a rough guide to a shift, since a hole makes its atom's basin swell, and the border between two atoms of one element moves easily. So a species' gain of Bader electrons overstates what the hole draws from the slab, most of all where its atom is bonded to the surface. A bond here is a distance within about 0.4 Å of the sum of two covalent radii.", "scale": "The calculation gives only differences, so each functional is made to match one measured line of each element, which no shift depends on: Si 2p3/2 at 107.1 eV in SiH4 gas (our estimate from the 107.3 eV that Ozaki et al., 2016 give for Si 2p, which we take for the doublet's centre); I 3d5/2 at 627.56 eV in HI gas (as given by Beach, 1985); Al 2p3/2 at 72.7 eV from the Fermi level in aluminium (as given by Preobrajenski et al., 2021), with HSE06 made to match r²SCAN on AlCl3 gas instead; N 1s at 405.52 eV in NH3 gas (as given by Jana and Herbert, 2023). ", "known_errors": "Our lab check was on OH, water and small molecules on oxides, half of them on TiO₂. r²SCAN missed 14 measured shifts between two lines of one element in one sample by 0.30 eV on average, or 11% of their mean size (HSE06 by 0.31 eV and PBEsol by 0.29 eV), and by 1.1 at most, and had the right sign in 14 of the 14 of 0.2 eV or more. It missed 4 distances between lines of unlike elements by 0.34 eV on average, or 0.16% (HSE06 by 0.26 eV and PBEsol by 0.53 eV), and by 0.5 at most. That met our own marks. It had no case like this one, with such a species on this sort of substrate, so these values' errors may be larger. The scale of Al is set in a metallic crystal, and carries over to other materials less well. On such scales r²SCAN's binding energies of gases were off from measurements by -0.1 to +0.1 eV for Sn, -1.2 to -0.3 eV for Ti, -1.1 to -0.3 eV for Cr, +0.3 to +0.4 eV for Fe and +0.2 to +0.9 eV for Co (at most 0.3%), and no other element was tested. A distance between such a line and another element's has that error too, and shifts between like compounds should be surer. On the molecules by which we chose the PAW files, r²SCAN's shifts differed on average from those of all-electron PySCF, whose whole core relaxes, by 0.18 eV for Si (7%; 6 molecules; 0.11 eV in the final-state part alone), 0.05 eV for I (1%; 3 molecules; 0.32 eV in the final-state part alone), 0.15 eV for Al (6%; 6 molecules; 0.09 eV in the final-state part alone) and 0.04 eV for N (1%; 8 molecules; 0.02 eV in the final-state part alone). In tests on a few insulators and semiconductors, a line moved by 0.03 eV on average and 0.16 at most with the holes twice as far apart, at the same coverage (21 holes, in PBEsol); by 0.03 eV on average and 0.10 at most with a thicker slab (9 holes, in PBEsol); by 0.01 eV on average and 0.08 at most with a finer k-mesh (15 holes, in PBEsol); by 0.03 eV on average and 0.13 at most with a cutoff of 600 eV and exact projectors (9 holes, in r²SCAN). Between our thin slabs of one compound, the distance of the substrate's own lines from each other varies by up to about 0.4 eV (0.7 in SrTiO₃). No shift of a surface species from a free molecule was checked against measurements, and such a one also has the error of the face's vacuum level. The lines are for this coverage, and include the field of the species in the other cells. In three PBEsol tests outside metals, a quarter of the coverage moved a line by 0.14 to 0.37 eV, or 14 to 27% of the species' change to the vacuum level. A line also depends on its structure: bonds 0.02 Å shorter moved one molecule's Hf 4f by 0.22 eV.", "substrate": {"about": "Its own lines are of a hole on one atom near the clean slab's middle, which is only 4 Å under its outermost atoms, moved by their initial-state shifts to the mean of that element's atoms there.", "binding_energy_eV": {"Al 2p3/2": {"r²SCAN": 77.53, "HSE06": 77.4, "PBEsol": 77.48}, "N 1s": {"r²SCAN": 401.11, "HSE06": 401.12, "PBEsol": 401.35}}, "electronic_permittivity_in_the_slab's_middle_in_r²SCAN": 4.3, "change_of_the_vacuum_level_from_the_clean_face's_in_r²SCAN_eV": 0.22}, "lines": [{"line": "Si 2p3/2", "atom": "Si1", "which_is": "Si in SiH2I2, bonded to 2 H and 2 I, and to N of the surface", "atoms_like_it_with_itself": 1, "bond_lengths_ang": {"H": [1.47, 1.7], "I": [2.49, 2.84], "surface N": [1.73]}, "height_over_the_clean_face's_outermost_heavy_atom_ang": 1.8, "binding_energy_eV": {"r²SCAN": 106.83, "HSE06": 106.93, "PBEsol": 106.74}, "shifts": [{"from": "free SiH2I2's Si bonded to 2 H and 2 I", "eV": {"r²SCAN": -1.19, "HSE06": -1.15, "PBEsol": -1.23}, "initial-state_part_in_r²SCAN_eV": 0.16, "final-state_part_in_r²SCAN_eV": -1.35}], "in_r²SCAN": {"bader_charge_without_and_with_the_hole_e": [2.47, 1.52], "species'_gain_of_bader_electrons_with_the_hole": 0.45, "correction_for_the_hole's_images_already_included_eV": 3.68}}, {"line": "I 3d5/2", "atom": "I2", "which_is": "I in SiH2I2, bonded to Si, and to Al of the surface", "atoms_like_it_with_itself": 1, "bond_lengths_ang": {"Si": [2.84], "surface Al": [2.66]}, "height_over_the_clean_face's_outermost_heavy_atom_ang": 2.5, "binding_energy_eV": {"r²SCAN": 624.9, "HSE06": 624.86, "PBEsol": 624.93}, "shifts": [{"from": "free SiH2I2's I bonded to Si", "eV": {"r²SCAN": -1.74, "HSE06": -1.78, "PBEsol": -1.72}, "initial-state_part_in_r²SCAN_eV": -0.28, "final-state_part_in_r²SCAN_eV": -1.46}], "in_r²SCAN": {"bader_charge_without_and_with_the_hole_e": [-0.65, 0.03], "species'_gain_of_bader_electrons_with_the_hole": 0.2, "correction_for_the_hole's_images_already_included_eV": 3.73}}, {"line": "I 3d5/2", "atom": "I3", "which_is": "I in SiH2I2, bonded to Si", "atoms_like_it_with_itself": 1, "bond_lengths_ang": {"Si": [2.49]}, "height_over_the_clean_face's_outermost_heavy_atom_ang": 3.1, "binding_energy_eV": {"r²SCAN": 625.19, "HSE06": 625.2, "PBEsol": 625.21}, "shifts": [{"from": "free SiH2I2's I bonded to Si", "eV": {"r²SCAN": -1.45, "HSE06": -1.45, "PBEsol": -1.44}, "initial-state_part_in_r²SCAN_eV": -0.04, "final-state_part_in_r²SCAN_eV": -1.41}], "in_r²SCAN": {"bader_charge_without_and_with_the_hole_e": [-0.53, 0.1], "species'_gain_of_bader_electrons_with_the_hole": 0.21, "correction_for_the_hole's_images_already_included_eV": 3.8}}, {"line": "Al 2p3/2", "atom": "Al4", "which_is": "surface Al bonded to 3 N, and to I of the species", "atoms_like_it_with_itself": 1, "bond_lengths_ang": {"N": [1.8, 1.89, 1.89], "species I": [2.66]}, "height_over_the_clean_face's_outermost_heavy_atom_ang": 0.0, "binding_energy_eV": {"r²SCAN": 77.96, "HSE06": 77.87, "PBEsol": 77.89}, "shifts": [{"from": "the substrate's own line", "eV": {"r²SCAN": 0.43, "HSE06": 0.46, "PBEsol": 0.4}, "initial-state_part_in_r²SCAN_eV": 0.46, "final-state_part_in_r²SCAN_eV": -0.03}], "in_r²SCAN": {"bader_charge_without_and_with_the_hole_e": [2.36, 2.45], "correction_for_the_hole's_images_already_included_eV": 3.47}}, {"line": "N 1s", "atom": "N5", "which_is": "surface N bonded to 3 Al, and to Si of the species", "atoms_like_it_with_itself": 1, "bond_lengths_ang": {"Al": [1.93, 1.94, 1.96], "species Si": [1.73]}, "height_over_the_clean_face's_outermost_heavy_atom_ang": 0.1, "binding_energy_eV": {"r²SCAN": 402.14, "HSE06": 402.16, "PBEsol": 402.31}, "shifts": [{"from": "the substrate's own line", "eV": {"r²SCAN": 1.03, "HSE06": 1.04, "PBEsol": 0.96}, "initial-state_part_in_r²SCAN_eV": 0.95, "final-state_part_in_r²SCAN_eV": 0.08}], "in_r²SCAN": {"bader_charge_without_and_with_the_hole_e": [-2.36, -1.77], "correction_for_the_hole's_images_already_included_eV": 3.52}}, {"line": "Al 2p3/2", "atom": "Al6", "which_is": "surface Al bonded to H and 3 N", "atoms_like_it_with_itself": 1, "bond_lengths_ang": {"H": [1.69], "N": [1.82, 1.83, 1.96]}, "height_over_the_clean_face's_outermost_heavy_atom_ang": -0.1, "binding_energy_eV": {"r²SCAN": 78.55, "HSE06": 78.47, "PBEsol": 78.41}, "shifts": [{"from": "the substrate's own line", "eV": {"r²SCAN": 1.02, "HSE06": 1.07, "PBEsol": 0.93}, "initial-state_part_in_r²SCAN_eV": 1.01, "final-state_part_in_r²SCAN_eV": 0.01}], "in_r²SCAN": {"bader_charge_without_and_with_the_hole_e": [2.38, 2.58], "correction_for_the_hole's_images_already_included_eV": 3.46}}], "agreement_of_the_functionals": {"shifts_whose_sign_they_agree_on": 6, "shifts_whose_sign_they_disagree_on": 0, "their_mean_span": "0.07 eV, or 6% of the shifts' mean size"}, "clean_face's_top_atoms'_binding_energies_in_r²SCAN_eV": ["N bonded to 3 Al, 0.0 Å deep: 400.17", "Al bonded to 3 N, 0.2 Å deep: 78.31", "Al bonded to 4 N, 0.8 Å deep: 77.14", "N bonded to 4 Al, 0.8 Å deep: 401.69"], "structure": {"about": "In Å, with z along the outward normal. The atoms with lines are numbered, and the rest of the species and the slab's nearest atoms follow.", "cell_ang": [[10.556, 0.0, 0.0], [-4.685, 8.773, 0.0], [0.0, 0.0, 22.0]], "atoms": ["Si1 0.00 0.00 0.00", "I2 -1.50 2.30 0.70", "I3 -1.45 -1.58 1.26", "Al4 -1.73 3.17 -1.81", "N5 -0.15 0.20 -1.71", "Al6 0.80 -1.51 -1.89", "H 1.06 0.60 0.82", "H 0.99 -1.36 -0.22", "N -2.56 4.76 -1.86", "N 2.40 -1.16 -2.70", "N -0.40 -2.65 -2.66", "N -0.02 3.20 -2.62", "N -2.69 1.78 -2.65", "Al -1.86 0.08 -2.61", "Al 0.92 1.56 -2.59", "Al -4.19 4.45 -2.60", "Al -1.41 5.93 -2.62", "Al 2.07 -0.63 -4.49", "Al -0.67 -2.09 -4.47", "Al -0.29 3.76 -4.46", "Al -3.00 2.31 -4.47", "Al -4.40 1.66 -1.99", "N -2.92 -1.15 -1.84", "Al 1.03 4.58 -1.99", "N 2.54 1.73 -1.78", "N -1.54 -0.41 -4.43", "Al 3.40 0.20 -2.02", "N 1.16 1.03 -4.42", "Al -2.09 -2.71 -1.95", "N 0.98 -1.89 -5.34", "N -5.25 3.19 -1.81", "N -1.16 5.43 -4.47"]}, "run_times": ["the ground state of a slab in VASP, in PBEsol and then r²SCAN and then HSE06, with its answer to a field (101 atoms): 546 s on 16 vCPUs (AMD EPYC).", "a core hole of a slab in VASP, in PBEsol and then r²SCAN and then HSE06, 6 runs (101 atoms): 311 to 444 s each on 16 vCPUs (AMD EPYC, Intel Xeon)."]}